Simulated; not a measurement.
{"formula": "BaCeO3", "space_group": "Pnma", "property": "large polarons", "method": {"name": "r²SCAN, by Fröhlich's model and Feynman's solution of it, from the band masses, the Born charges and the vibrations at Γ", "program": "dft", "known_error": "In our tests on six simple semiconductors and halides, the electrons' coupling lay within 20% of the value that follows from measurements in five (listed by Devreese, arXiv:cond-mat/0004497) and was half of it in CuCl (whose measured phonon we took from memory), and holes, edges of d or f bands and compounds of Pb, Bi or Po weren't tested."}, "notes": ["A semilocal functional puts the empty 4f levels of Ce too low, which tends to make the screening too strong. An electron in those levels may really stay on one atom, which the model leaves out.", "Masses are in electron masses, at the polar phonons' energy from each band edge, and α is the Fröhlich coupling. The model leaves out short-range forces, which can trap a carrier whatever its α.", "Here k is in the reciprocal vectors of the cell that is given.", "The remaining notes are on the crystal's structure and ground state.", "The gap in r²SCAN is typically 20 to 30% too narrow, by our tests."], "structure": {"cell": {"a": 6.238, "b": 8.799, "c": 6.249}, "sites": [["Ba", "4c", 0.0228, 0.25, 0.4927], ["Ce", "4a", 0, 0, 0], ["O", "4c", 0.4827, 0.25, 0.5789], ["O", "8d", 0.2215, 0.5427, 0.7224]], "relaxed_in": "r²SCAN", "starting_structure": "a measured one from the Crystallography Open Database"}, "values": {"electron_frohlich_coupling": null, "electron_polaron_binding_meV": null, "electron_polaron_mass_m_e": null, "hole_frohlich_coupling": 3.43, "hole_polaron_binding_meV": 219, "hole_polaron_mass_m_e": 4.7, "mean_longitudinal_polar_phonon_meV": 61}, "ground_state": {"method": "r²SCAN", "program": "dft", "energy_above_hull_meV_per_atom": 0, "magnetic_order": "none"}, "notes_on_the_results": {"notes": ["ε∞ is 4.93 and ε₀ is 28.7, and 1/ε∞ − 1/ε₀, as a mean over directions, is 0.168. The longitudinal polar modes that screen most lie between 35 and 73 meV.", "Electrons, at Γ: the conductivity mass is 160, and α uses ⟨√m⟩² = 35, over 2 bands. Summed over the polar modes, α is 15.07, and with a mean phonon of 61 meV the length √(ħ/2mω) is 1.3 Å. The polaron is bound by 1640 meV, and its mass is 130000. The bands' mixing, which is left out, would make the polaron heavier. By direction and band, the masses run from about 22 to 70 or more, so one mass stands for them only roughly. The polaron's binding and mass are unsure, since so strongly coupled a carrier may well trap itself and hop, which a large polaron's model doesn't describe. Many carriers would lie further from the edge than the band was followed, so the conductivity mass and the polaron's mass are rough. None of these numbers for the electrons counts as a value, since in r²SCAN another valley at the zone-boundary point k = (0.5, 0, 0.5), or a flat stretch of the band, lies within 0.05 eV of their edge, and the model leaves that out.", "Holes, at Γ: the conductivity mass is 2.0, and α uses ⟨√m⟩² = 1.8, over 2 bands. Summed over the polar modes, α is 3.43, and with a mean phonon of 61 meV the length √(ħ/2mω) is 5.9 Å. The polaron is bound by 219 meV, and its mass is 4.7. With the band's anisotropy, the coupling adds to the polaron's mass, to first order, as α = 3.85 would in a round band. The bands' mixing, which is left out, would make the polaron heavier. By direction and band, the masses run from about 0.78 to 4.4 or more, so one mass stands for them only roughly. So heavy a carrier, with so short a length, may really be a small polaron, which this model doesn't describe.", "Each band within 0.12 eV of an edge is calculated out to 0.4 Å⁻¹ from it, and interpolated smoothly between the calculated directions. The conductivity mass is from the carriers' mean squared speed in those bands, by Boltzmann's weights. Their kT is set to two fifths of the phonons' energy, so that a parabolic band's current would be carried at that energy.", "For the coupling and the range of masses, a band is taken as a parabola in each direction, which understates α and the polaron's mass where it flattens further out. Where it doesn't reach the phonons' energy, the parabola is fitted where it comes nearest to that, and is rough. In the coupling, a split-off band counts by its Boltzmann factor at 300 K, or is left out if it's over 0.04 eV away and flat in some direction. A polaron's mass is the conductivity mass times the factor that Feynman's whole solution gives for the ellipsoid that best fits its band."]}, "run_times": {"this_property": ["r²SCAN DFPT Γ-point phonons, permittivity and Born charges with their ground state (20 atoms, 54 k-points, 96-point k-mesh for the field's response in a reduced basis): 17 min on 16 vCPUs (Intel Xeon Platinum 8375C).", "r²SCAN single point with band energies (20 atoms, 36 k-points, bands at 56 k-points): 18 s on 16 vCPUs (Intel Xeon).", "r²SCAN single point with band energies, 3 runs (20 atoms, 36 k-points): from 18 s (bands at 7 k-points) to 37 s (bands at 11 k-points) on 4 vCPUs (Intel Xeon), summing to 91 s.", "Together these used 4.6 vCPU-hours."]}}